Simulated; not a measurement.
{"formula": "RbPt2F11", "space_group": "Ibam", "property": "relaxed structure and formation energy", "method": {"name": "r²SCAN", "program": "our DFT code", "known_error": "On oxides and halides in our tests, it missed measured formation enthalpies by 0.07 eV per atom and volumes by 1% on average. Its competing phases and elements may have used any of our builds. Put on one zero, their energies agreed within 0.13 meV per atom in nine of ten, but about one magnetic run in fifty ended in another state."}, "notes": ["A learned potential took the relaxation's first steps, and DFT finished it. No distortion of lower symmetry was looked for, except any that an order of spins or orbitals brings, so the crystal may be unstable against one.", "The values with spin–orbit coupling rest on a further run, with no atom moved and the spins started along c. All the others leave it out. In our tests on six compounds, our DFT code and VASP differed by 0.01 eV per atom on average in the coupling's effect on the formation energy.", "The hull is built from a list of measured and predicted phases of these elements, in the same method. Most of those were relaxed by a learned potential and then loosely by DFT, which in a few left the potential's cell as it was.", "In our tests the cohesive energies of 22 transition metals missed by 0.4 eV per atom on average, and a compound carries its elements' errors in proportion.", "A label such as F1 counts that element's sites, in the structure's order.", "The formation energy is relative to bcc Rb, fcc Pt and F₂ molecules.", "Our list of phases has no other structure of this formula, so none was compared.", "The magnetic orders were compared without spin–orbit coupling, which is strong on Pt, and can change which is lowest.", "r²SCAN can choose the wrong magnetic order, or give one to a crystal that really has none."], "caution": "Some of these results are doubtful; see the notes after them.", "structure": {"cell": {"a": 9.185, "b": 9.949, "c": 10.975}, "sites": [["Rb", "4a", 0, 0, 0.25], ["Pt", "8j", 0.1211, 0.3313, 0], ["F", "4d", 0.5, 0, 0], ["F", "8j", 0.2707, 0.6709, 0], ["F", "16k", 0.0019, 0.2567, 0.1212], ["F", "16k", 0.241, 0.4065, 0.121]], "relaxed_in": "r²SCAN", "before_relaxation": {"source": "a calculated one from the Alexandria database", "space_group": "Ibam", "cell": {"a": 9.723, "b": 9.836, "c": 11.253}, "sites": [["Rb", "4a", 0, 0, 0.25], ["Pt", "8j", 0.1434, 0.3499, 0], ["F", "4d", 0.5, 0, 0], ["F", "8j", 0.2235, 0.7093, 0], ["F", "16k", 0.0421, 0.255, 0.1206], ["F", "16k", 0.2449, 0.4447, 0.1205]]}}, "values": {"formation_energy_eV_per_atom": -1.656, "energy_above_hull_meV_per_atom": 4, "cohesive_energy_eV_per_atom": 3.21, "band_gap_eV": 0.33, "gap_is_direct": true, "least_direct_gap_eV": 0.33, "density_g_per_cm3": 4.53, "volume_Å3_per_atom": 17.91, "magnetic_order": "antiferromagnetic", "kind_of_order_is_decided_in_this_method": false, "net_moment_μB_per_formula_unit": 0.0, "formation_energy_with_spin_orbit_eV_per_atom": -1.696, "band_gap_with_spin_orbit_eV": 0.34, "dimensions_of_bonding": 3, "is_polar": false, "nearest_neighbours_Å": {"Pt–F": 1.88, "Rb–F": 2.92}, "neighbours": {"Rb": "8 F at 2.92 Å", "Pt": "6 F (5 at 1.88 and 1 at 2.01 Å) [PtF₆ octahedron]", "F1": "2 Pt at 2.01 Å (180° apart)", "F2": "1 Pt at 1.88 Å", "F3": "1 Pt at 1.88 Å and 1 Rb at 2.92 Å", "F4": "1 Pt at 1.88 Å and 1 Rb at 2.92 Å"}, "lowest_mixture_of_other_formulas": [{"formula": "RbPtF6", "space_group": "R-3", "share_of_atoms": 0.571, "formation_energy_eV_per_atom": -1.918, "structure_is_by_analogy": true}, {"formula": "PtF6", "space_group": "Pnma", "share_of_atoms": 0.25, "formation_energy_eV_per_atom": -1.229, "structure_is_from": "the Materials Project"}, {"formula": "PtF4", "space_group": "Fdd2", "share_of_atoms": 0.179, "formation_energy_eV_per_atom": -1.44, "structure_is_from": "the Materials Project"}], "energy_above_that_mixture_meV_per_atom": 4}, "notes_on_the_results": {"notes": ["The crystal's relaxation moved far from the starting structure.", "Through its 6 F, Pt shares a corner with 1 Pt (Pt–F–Pt 180°). That count leaves out Rb.", "The magnetic order is undecided, since the lowest states are too close to rank with confidence.", "The gap depends on the order: in r²SCAN and on the same k-points, another state, with a net moment of 2.0 μB per formula unit, has a gap that is 0.15 eV narrower.", "The band gap is direct, at Γ. The conduction bands are as low at the zone-boundary point k = (0, 0.5, 0.5), to within 0.01 eV. Here k is in the reciprocal axes of the conventional cell.", "Spin–orbit coupling changes the gap by at most a third, and on average narrows the direct gaps by under a third of the least one, so the bands are taken not to be inverted by it.", "Without a U, the gap in r²SCAN of a compound with moments on an open d shell can be several times too narrow."]}, "run_times": {"relaxation_and_ground_state": ["The learned potential PET-MAD, first guess at the structure, which DFT may not use (28 atoms): 15 s on 4 vCPUs (AMD EPYC).", "Our DFT code, r²SCAN single point, 5 runs (28 atoms, 3×3×3 k-mesh): from 22 s (light settings) to 68 s (spin-polarised, light settings) on 4 vCPUs (Intel Xeon), summing to 3.9 min.", "Our DFT code, r²SCAN single point, 11 runs (spin-polarised): from 9 s (28 atoms, 3×3×3 k-mesh, light settings) to 1.8 min (28 atoms, 96 k-points) on 16 vCPUs, summing to 5.2 min.", "Our DFT code, r²SCAN relaxation (28 atoms, 72 k-points, spin-polarised, 10 steps): 1.7 min on 16 vCPUs (Intel Xeon).", "Our DFT code, r²SCAN single point with band energies, 3 runs (28 atoms, spin-polarised): from 9 s (3×3×3 k-mesh, bands at 9 k-points) to 1.8 min (96 k-points, bands at 52 k-points) on 16 vCPUs, summing to 2.7 min.", "Our DFT code, r²SCAN+SOC single point with band energies, 2 runs (28 atoms, 3×3×3 k-mesh): 58 s (bands at 9 k-points) and 1.8 min (with a search for the band edges over many further k-points) on 16 vCPUs (Intel Xeon).", "Together these used 3.6 vCPU-hours."]}}